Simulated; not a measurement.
{"step": "Ir(CH2CHCH2)(CH2CHCH)* → Ir(CH2CHCH2)* + CH2CHCH*", "face": "Ir(211)", "about": "Part of a network of reactions for the thermal atomic layer deposition of Ir on itself. The slab was cut from the crystal at rev-vdW-DF2's lattice (a = 3.859 Å), and is 8.5 Å thick, with its lowest 50% of atoms held. It has (111) terraces three atoms wide, between (100) steps. In rev-vdW-DF2's tests of this slab with Cl, CO and an adatom, a finer k-mesh than the energies' moved an energy of adsorption by up to 0.008 eV (0.4%), a wider cell (where the site was the same) by 0.009 eV (0.5%), and more held layers by 0.02 eV (1.2%), where the percentages are of those energies' mean size.", "method": "Plane-wave PAW DFT in our DFT code. rev-vdW-DF2 made the structures and vibrations, from starts that learned potentials proposed, and r²SCAN+rVV10, optB88-vdW and RPBE are single points on those structures. optB88-vdW is close kin to rev-vdW-DF2, so their agreement shows little, and RPBE has no dispersion, so it binds large fragments too weakly. A star marks what is adsorbed. Each fragment is alone in its cell on a clean face, where a film that grows is crowded and rough. Energies are electronic, with no zero-point energy unless they say so. The slab is Ir72, with its lowest 36 atoms held, in a cell of 1.09 nm² by 25 Å, with a dipole correction. Its k-mesh is 2×2 shifted for structures and 3×3 shifted for energies, which are extrapolated from a Gaussian smearing of 0.2 eV. Each energy had a search for lower electronic states. rev-vdW-DF2's also tested for a magnet, and the other methods have spin only where it found one. Wavenumbers are with the slab held still, so by the reduced mass the stretch of a bond to one of its atoms is too low, by up to about half where that atom is much the lighter. Reactants and products are each at their lowest found, and apart, from runs that aren't among those timed here. Atoms count as bonded within 1.22 times the sum of their covalent radii plus 0.1 Å, and hollows of different stacking aren't told apart.", "search": "The learned potential PET-MAD began 32 scans, and refined the lowest, which it also tried at 24 other places. Another learned potential climbed from 32 copies of the lowest tops. DFT tried 4 of the lowest paths, and a lower one may exist. Moves between sites and conformers are taken to be faster than the step. One calculator jumped between all these structures, which is the likely cause of any warning on its trajectory's energy.", "known_errors": ["Against 15 barriers of small molecules on Ru, Rh, Ir and NiAl, derived from measurements (three are those of functionals that match molecular beams, one of them RPBE), the mean absolute error was 0.41 eV (46% of the mean size) in rev-vdW-DF2, 0.50 (55%) in r²SCAN+rVV10, 0.35 (39%) in optB88-vdW and 0.16 (18%) in RPBE. On average rev-vdW-DF2 put the 7 from the gas 0.56 eV (77%) too low, the 5 splittings on the surface 0.29 eV (31%) too low and the 3 recombinations 0.28 eV (22%) too high. In rev-vdW-DF2, 29 differences between them of over 0.2 eV (0.87 on average) were 58% off, and 86% had the right sign. So rev-vdW-DF2 missed our pass mark (0.2 eV and 25%, with differences under 50% off and 85% right in sign). RPBE met it. Trends between faces are barely tested. No measured case had a halogen, a precursor or a large ligand, or was on Mo or a silicide.", "In all 26 whole reactions that were checked against tabulated enthalpies (of metal halides, carbonyls and RuO₄), all four methods put the way from the gaseous precursor to the film too far uphill, by a mean 1.6 to 1.9 eV a molecule (47% to 57% of the mean size). Their spread doesn't show this error, and how it's shared among the steps is unknown.", "A random 162 steps were searched again on PET-MAD alone, about three times as hard and from another seed. In rev-vdW-DF2 its top was over 0.1 eV lower (about 14% of a typical barrier) in 24, and that much higher in 11. Only 10 of the lower ones were converged saddles that lead to the products, and those were at most 0.5 eV lower.", "As a test of the program alone, VASP made r²SCAN+rVV10 single points on the same structures for 1099 steps of smaller fragments without spin. Its barriers differed from our DFT code's by a mean 0.004 eV (0.6% of their mean size), and by at most 0.03."], "outcome": "The top is a saddle that was converged on DFT's forces, with a negative curvature along its mode. DFT relaxations from its two sides gave the structures before and after it. Those could stop at 0.05 eV/Å, so either may be a shelf and no true minimum.", "top_above_the_reactants_eV": {"rev-vdW-DF2": 0.5, "r²SCAN+rVV10": 0.56, "optB88-vdW": 0.47, "RPBE": 0.41, "range": "0.15 eV, 31% of their mean size (0.09 eV without RPBE)"}, "reaction_energy_eV": {"rev-vdW-DF2": -0.39, "r²SCAN+rVV10": -0.39, "optB88-vdW": -0.42, "RPBE": -0.6, "range": "0.21 eV, 47% of their mean size (0.03 eV without RPBE)", "signs": "agree"}, "rates": {"about": "By transition-state theory, at kT/h over the highest in free energy of the top and the two sides, with no tunnelling, diffusion or count of equivalent paths. Where two fragments meet, a constant is per site, and is to be multiplied by both coverages. The adsorbate's atoms vibrate harmonically on a rigid slab, with imaginary modes and those under 50 cm⁻¹ raised to that, which understates the entropy of what is loosely bound.", "°C": [200, 300, 400], "forward": {"rev-vdW-DF2_zero_point_change_to_the_top_eV": -0.04, "rev-vdW-DF2_prefactor_over_the_top_at_300_°C_per_s": "8.9e+12", "log10_rate_constant_per_s": {"rev-vdW-DF2": [8.0, 8.9, 9.5], "r²SCAN+rVV10": [7.4, 8.4, 9.1], "optB88-vdW": [8.2, 9.1, 9.7], "RPBE": [8.9, 9.6, 10.2], "range": [1.5, 1.2, 1.1], "range_without_RPBE": [0.8, 0.7, 0.6]}}, "backward": {"rev-vdW-DF2_zero_point_change_to_the_top_eV": -0.05, "rev-vdW-DF2_prefactor_over_the_top_at_300_°C_per_s": "8.6e+12", "log10_rate_constant_per_s": {"rev-vdW-DF2": [4.0, 5.6, 6.7], "r²SCAN+rVV10": [3.4, 5.1, 6.3], "optB88-vdW": [3.9, 5.5, 6.6], "RPBE": [2.6, 4.4, 5.7], "range": [1.4, 1.2, 1.0], "range_without_RPBE": [0.6, 0.5, 0.4]}}}, "in_rev-vdW-DF2": {"apart": {"Ir(CH2CHCH2)(CH2CHCH)*": "Ir to 5 Ir; C to 1 Ir (×4)", "Ir(CH2CHCH2)*": "Ir to 5 Ir; C to 1 Ir", "CH2CHCH*": "C to 2 Ir; C to 1 Ir (×2)"}, "along_the_path": {"before": {"eV_against_the_top_on_the_structures_mesh": -0.03, "parting_Ir1–C10_Å": 2.18, "bonded": "Ir to 5 Ir; C to 1 Ir (×5)"}, "top": {"eV_against_the_top_on_the_structures_mesh": 0.0, "parting_Ir1–C10_Å": 2.45, "bonded": "Ir to 5 Ir; C to 1 Ir (×5)"}, "after": {"eV_against_the_top_on_the_structures_mesh": -0.14, "parting_Ir1–C10_Å": 3.08, "bonded": "Ir to 5 Ir; C to 1 Ir (×4); C to 2 Ir"}}, "at_the_top": {"bonds_to_the_slab_Å": {"Ir1–Ir(s)": [2.58, 2.61, 2.64, 2.68, 2.68], "C2–Ir(s)": [2.17], "C5–Ir(s)": [2.32], "C10–Ir(s)": [2.06], "C12–Ir(s)": [2.23], "C14–Ir(s)": [2.11]}, "own_bonds_Å": {"C2–C5": 1.42, "Ir1–C7": 2.1, "C5–C7": 1.47, "Ir1–C10": 2.45, "C10–C12": 1.45, "C12–C14": 1.49}, "bader_charge_e": -0.3, "bader_charges_e": {"Ir1": 0.17, "C2": -0.1, "C5": -0.07, "C7": -0.14, "C10": -0.29, "C12": -0.08, "C14": -0.12}, "work_function_eV": {"clean": 5.53, "with_it": 4.51}, "d_band_centre_of_the_bonded_atoms_when_clean_eV": -2.05, "largest_move_of_a_slab_atom_Å": 0.18, "wavenumbers_cm-1": "109i 75 92 114 122 130 135 145 180 334 380 401 432 449 493 522 528 649 680 722 767 817 885 898 912 941 958 984 1008 1033 1096 1162 1172 1196 1299 1357 1378 1411 1450 2832 2914 2954 2966 2994 3017 3018 3041 3101", "structure_Å": "Ir1 0.00 0.00 0.78; C2 -0.80 -3.18 2.22; H3 -0.53 -4.23 2.37; H4 -1.83 -2.92 2.47; C5 0.21 -2.19 2.39; H6 1.25 -2.52 2.47; C7 -0.05 -0.79 2.73; H8 -1.05 -0.60 3.16; H9 0.75 -0.30 3.30; C10 0.74 2.29 1.22; H11 -0.32 2.52 1.46; C12 1.73 3.07 1.94; H13 1.37 3.72 2.75; C14 3.13 2.55 2.04; H15 3.18 1.49 2.37; H16 3.77 3.18 2.68; Ir(s) 1.15 -0.81 -1.39; Ir(s) -1.06 0.96 -1.40; Ir(s) 1.41 1.72 -0.64; Ir(s) -2.44 -0.81 0.03; Ir(s) -0.32 -2.60 0.18; Ir(s) 1.75 4.30 0.08; Ir(s) 3.90 2.57 0.08"}}, "run_times": ["a search for a fragment's poses with the learned potential PET-MAD (88 atoms): 1,225 s on 16 vCPUs (Intel Xeon).", "a search for a step's saddles with the learned potential PET-MAD (88 atoms): 1,623 s on 16 vCPUs (AMD EPYC).", "rev-vdW-DF2 search for a saddle and its ends in our DFT code, with the learned potential PET-MAD choosing the steps, 2 runs (88 atoms): 896 to 2,002 s each on 16 vCPUs (AMD EPYC, Intel Xeon).", "rev-vdW-DF2 relaxation of a slab in our DFT code (72 atoms): 37 s on 16 vCPUs (AMD EPYC).", "rev-vdW-DF2 single point on a slab in our DFT code, with a search for lower electronic states, 3 runs (72 to 88 atoms): 23 to 1,194 s each on 16 vCPUs (AMD EPYC, Intel Xeon).", "r²SCAN+rVV10 single point on a slab in our DFT code, with a search for lower electronic states, 2 runs (72 to 88 atoms): 120 to 172 s each on 16 vCPUs (AMD EPYC).", "optB88-vdW single point on a slab in our DFT code, with a search for lower electronic states, 2 runs (72 to 88 atoms): 48 to 171 s each on 16 vCPUs (AMD EPYC, Intel Xeon).", "RPBE single point on a slab in our DFT code, with a search for lower electronic states, 2 runs (72 to 88 atoms): 37 to 86 s each on 16 vCPUs (AMD EPYC).", "searches for saddles and their ends with a learned potential, and not DFT (88 atoms): 25 s on one shared H100.", "rev-vdW-DF2 force constants of an adsorbate by finite differences in our DFT code, 3 runs (88 atoms): 679 to 1,250 s each on 16 vCPUs (AMD EPYC, Intel Xeon)."]}